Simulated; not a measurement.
{"formula": "BaAg2", "space_group": "P6/mmm", "property": "plasma frequency and Fermi velocity", "method": {"name": "r²SCAN", "program": "The DFT code and BoltzTraP2 26.3.1", "known_error": "In our tests on 28 metals, its plasma frequencies missed the measured ones by 13% in the median and were mostly too high, most of all in the magnets Fe and FeSn, at 1.7 and 2.6 times the measured."}, "notes": ["BoltzTraP2 interpolated the bands from 440 irreducible k-points. The sums over the Fermi surface are at 300 K, without spin–orbit coupling. The plasma frequency is Drude's, unscreened. All electrons are taken to have one mean free path λ, which isn't calculated. Correlations that make electrons heavier are left out."], "structure": {"cell": {"a": 4.859, "c": 4.363}, "sites": [["Ba", "1a", 0, 0, 0], ["Ag", "2d", "1/3", "2/3", 0.5]], "relaxed_in": "r²SCAN", "starting_structure": "a calculated one from the Alexandria database"}, "values": {"plasma_frequency_eV": 4.07, "rms_fermi_velocity_1e5_m_per_s": 7.54, "resistivity_times_mean_free_path_1e-16_ohm_m2": 22.9, "lowest_plasma_frequency_eV": 3.26, "highest_plasma_frequency_eV": 4.42, "resistivity_times_mean_free_path_along_best_axis_1e-16_ohm_m2": 19.7, "resistivity_times_mean_free_path_along_worst_axis_1e-16_ohm_m2": 33.5}, "ground_state": {"method": "r²SCAN", "program": "dft", "energy_above_hull_meV_per_atom": 0, "magnetic_order": "none"}, "notes_on_the_results": {"notes": ["The plasma frequency is 4.42 eV in the ab plane and 3.26 along c, with a root mean square of 4.07. On their own k-mesh, these sums have 0.33 states per eV and atom at the Fermi level.", "The resistivity times λ is 19.7 × 10⁻¹⁶ Ω m² in the ab plane and 33.5 along c, with a harmonic mean of 22.9."]}, "run_times": {"this_property": ["r²SCAN single point with band energies, 5 runs (3 atoms, 576 k-points): from 5 s (bands at 84 k-points) to 9 s (bands at 320 k-points) on 4 vCPUs (AMD EPYC), summing to 36 s.", "BoltzTraP2, band interpolation and Boltzmann transport, 3 runs (3 atoms, 3 bands): from 8 s (440 irreducible k-points) to 11 s (192 irreducible k-points) on 4 vCPUs (Intel Xeon), summing to 29 s.", "Together these used 4.3 vCPU-minutes."]}}